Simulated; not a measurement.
{"formula": "C9H12N4O3", "space_group": "P-1", "property": "effective masses", "method": {"name": "r²SCAN+rVV10 without spin–orbit coupling or phonons, as the bare bands' conductivity masses, averaged over each edge's carriers at 300 K", "program": "The DFT code and BoltzTraP2 26.3.1"}, "notes": ["A carrier's mass is the harmonic mean over directions.", "The distance to the next band is the least at one k-point, among the states within 0.1 eV of the edge.", "A density-of-states mass gives the effective density of states at 300 K, and can lie under the conductivity mass where a band isn't parabolic.", "Values are capped at 50 mₑ. A heavier mass is only rough, and the interpolation's noise can make it far too light.", "Coordinates of k are in the reciprocal axes of the conventional cell.", "The remaining notes are on the crystal's structure and ground state.", "In a crystal of molecules, the gap in r²SCAN+rVV10 was typically 35 to 45% narrower than by G₀W₀ in our tests."], "structure": {"cell": {"a": 6.962, "b": 7.342, "c": 9.767, "alpha": 84.6, "beta": 90.12, "gamma": 80.4}, "sites": [["C", "2i", 0.0761, 0.1239, 0.2568], ["C", "2i", 0.1272, 0.7948, 0.5784], ["C", "2i", 0.1685, 0.3725, 0.8337], ["C", "2i", 0.2089, 0.91, 0.6537], ["C", "2i", 0.2245, 0.245, 0.0418], ["C", "2i", 0.2301, 0.5015, 0.9077], ["C", "2i", 0.2514, 0.108, 0.1673], ["C", "2i", 0.3085, 0.908, 0.1307], ["C", "2i", 0.3744, 0.7735, 0.2573], ["H", "2i", 0.1053, 0.0478, 0.8317], ["H", "2i", 0.156, 0.2923, 0.4074], ["H", "2i", 0.1319, 0.3828, 0.7255], ["H", "2i", 0.1798, 0.7246, 0.4908], ["H", "2i", 0.1891, 0.8624, 0.0779], ["H", "2i", 0.2571, 0.6399, 0.8782], ["H", "2i", 0.3034, 0.4869, 0.1213], ["H", "2i", 0.3423, 0.9663, 0.6413], ["H", "2i", 0.3689, 0.1409, 0.2303], ["H", "2i", 0.3577, 0.4657, 0.4022], ["H", "2i", 0.4113, 0.3118, 0.5327], ["H", "2i", 0.4311, 0.8997, 0.0604], ["O", "2i", 0.3041, 0.3887, 0.4759], ["O", "2i", 0.3556, 0.606, 0.2525], ["O", "2i", 0.4439, 0.8376, 0.3572], ["N", "2i", 0.0488, 0.224, 0.3641], ["N", "2i", 0.0798, 0.9582, 0.7562], ["N", "2i", 0.1652, 0.2127, 0.9185], ["N", "2i", 0.2652, 0.4189, 0.039]], "relaxed_in": "r²SCAN+rVV10", "starting_structure": "a measured one from the Crystallography Open Database"}, "values": {"electron_mass_mₑ": 14, "electron_masses_by_direction_mₑ": {"at 14° from the normal to the ac plane": 8.3, "at 14° from c": 15, "at 8° from the normal to the bc plane": 30}, "electron_density_of_states_mass_mₑ": 11, "effective_density_of_conduction_states_at_300_K_per_cm3": 9.5e+20, "conduction_bottom_at": "zone-boundary point k = (0.5, 0.5, 0)", "distance_to_the_next_conduction_band_eV": 0.01, "hole_mass_mₑ": 23, "hole_masses_by_direction_mₑ": {"at 4° from the normal to the bc plane": 8.7, "at 4° from b": "over 50", "normal to the ab plane": "over 50"}, "hole_density_of_states_mass_mₑ": 13, "effective_density_of_valence_states_at_300_K_per_cm3": 1.2e+21, "valence_top_at": "zone-boundary point k = (0, 0, 0.5)", "distance_to_the_next_valence_band_eV": 0.21}, "ground_state": {"method": "r²SCAN+rVV10", "program": "dft", "energy_above_hull_meV_per_atom": 155, "magnetic_order": "none"}, "notes_on_the_results": {"notes": ["Holes, whose edge lies at the zone-boundary point k = (0, 0, 0.5): 8.73 mₑ at 4° from the normal to the bc plane, 71 at 4° from b and 480 normal to the ab plane, with a harmonic mean of 23.0. Their density-of-states mass, with all bands and valleys, is 13.1 mₑ. At the edge's own wavevector, the next band lies 0.32 eV lower. Among the states within 0.1 eV of the edge, that vertical distance falls to about 0.21 eV."], "on_the_method": {"known_error": "We have no test on crystals of molecules or on bands as narrow as its electrons' and holes', whose masses depend strongly on the functional, and whose real carriers often hop as small polarons."}}, "run_times": {"this_property": ["r²SCAN+rVV10 single point with band energies, 5 runs (56 atoms, 24 k-points): from 7 s (bands at 1 k-point) to 46 s (bands at 320 k-points) on 16 vCPUs, summing to 2.2 min.", "BoltzTraP2, band interpolation and Boltzmann transport (56 atoms, 4 bands, 327 irreducible k-points): 3 s on 4 vCPUs (AMD EPYC).", "Together these used 36 vCPU-minutes."]}}